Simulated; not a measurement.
{"formula": "Gd3Si2S8Br", "space_group": "C2/c", "property": "orbital make-up of the electronic states", "method": {"name": "r²SCAN, with Löwdin's projections of the states", "program": "our DFT code", "known_error": "In our tests on 61 crystals, our DFT code and VASP agreed within 0.05 eV on a centre and 1 point on a share nine times in ten, but another choice of orbitals often changes a share by 10 to 60% of itself, and typically moves a centre by 0.1 eV, or by 0.3 for an early metal's d and 0.7 for a metal's p."}, "notes": ["Our DFT code projects the states on free atoms' orbitals, made orthogonal by Löwdin's method, and our own script averages over energy, so counts and shares are approximate.", "A shell's centre is the mean energy of the middle 80% of its filled states, over all its element's atoms, and its marks are the means around their 10% and 90% points. Its count includes its share of the bonds, so a formally empty shell has one too.", "r²SCAN puts Gd's filled 4f states about 3 eV too high, and its empty ones too low.", "Energies are from the valence-band top, and states are counted down to −12 eV, or −17 for Gd 5d, Si 3p, S 3p and Br 4p. A shell may have gaps between its marks, so its centre is a mean and needn't be a level. Weight in a distant band can pull a mark far out, and the centre too.", "The shares of the highest filled and the lowest empty state are means over any states that are degenerate with them. Those within 0.3 eV can differ, since a flatter band nearby can outweigh that state.", "The rest of the states lies in shells that aren't named, such as most elements' outer s, or in no orbital, as between the atoms. Most metals' empty p shells aren't projected on, so their neighbours' counts and shares take in part of that weight.", "The d shell of Gd is wide enough to take in part of the neighbours' states, so its weight in the filled states can be too high.", "These states are calculated without spin–orbit coupling, which would split Br 4p and Gd 4f.", "The remaining notes are on the crystal's structure and ground state.", "The gap in r²SCAN is typically 20 to 30% too narrow, by our tests.", "r²SCAN can choose the wrong magnetic order, or give one to a crystal that really has none."], "caution": "The crystal's structure or ground state is in some doubt; see the notes after the results.", "structure": {"cell": {"a": 15.744, "b": 7.526, "c": 10.809, "beta": 100.19}, "sites": [["Gd", "4e", 0, 0.1335, 0.25], ["Gd", "8f", 0.2011, 0.3747, 0.6801], ["Si", "8f", 0.1569, 0.0372, 0.0227], ["S", "8f", 0.0678, 0.1693, 0.5315], ["S", "8f", 0.1421, 0.2559, 0.1398], ["S", "8f", 0.1442, 0.0959, 0.8293], ["S", "8f", 0.2175, 0.4352, 0.4121], ["Br", "4e", 0, 0.5139, 0.25]], "relaxed_in": "r²SCAN", "starting_structure": "a measured one from the Crystallography Open Database"}, "values": {"filled_shells": {"Gd 5d": {"electrons_per_atom": 1.7, "centre_eV": null, "lower_mark_eV": null, "upper_mark_eV": -0.7}, "Gd 4f": {"electrons_per_atom": 7.1, "centre_eV": -4.6, "lower_mark_eV": -4.7, "upper_mark_eV": -4.5}, "Si 3p": {"electrons_per_atom": 2.2, "centre_eV": null, "lower_mark_eV": null, "upper_mark_eV": -2.6}, "S 3p": {"electrons_per_atom": 4.7, "centre_eV": -2.23, "lower_mark_eV": null, "upper_mark_eV": -0.5}, "Br 4p": {"electrons_per_atom": 5.4, "centre_eV": -1.49, "lower_mark_eV": -2.9, "upper_mark_eV": -0.5}}, "shares_within_0.3_eV_of_the_valence_band_top_percent": {"S 3p": 81, "Br 4p": 10, "Gd 5d": 5, "Gd 4f": 1, "the rest": 3}, "shares_within_0.3_eV_of_the_conduction_band_bottom_percent": {"Gd 4f": 97, "Gd 5d": 1, "S 3p": 1, "the rest": 1}, "shares_of_the_highest_filled_state_percent": {"S 3p": 81, "Br 4p": 13, "Gd 5d": 2, "the rest": 3}, "shares_of_the_lowest_empty_state_percent": {"Gd 4f": 94, "Gd 5d": 3, "the rest": 2}}, "ground_state": {"method": "r²SCAN", "program": "our DFT code", "energy_above_hull_meV_per_atom": 4, "magnetic_order": "antiferromagnetic", "kind_of_order_is_decided_in_this_method": false}, "notes_on_the_results": {"notes": ["Part of Gd 5d lies far down, among the s bands, which pull its lower mark down to −12.1 eV, and can pull its centre too, which comes out at −3.36 eV, so neither is given as a value.", "Part of Si 3p lies far down, among the s bands, which pull its lower mark down to −12.4 eV, and can pull its centre too, which comes out at −6.84 eV, so neither is given as a value.", "Part of S 3p lies far down, among the s bands, which pull its lower mark down to −4.9 eV, so that isn't given as a value.", "The remaining notes are on the crystal's structure and ground state.", "The magnetic order is undecided, since the lowest states are too close to rank with confidence."]}, "run_times": {"this_property": ["Our DFT code, r²SCAN single point with density of states (28 atoms, 48 k-points, 384-point k-mesh for the density of states, spin-polarised): 8.0 min on 16 vCPUs (AMD EPYC)."]}}